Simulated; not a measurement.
{"formula": "Ti4FeRh3", "space_group": "P4/mmm", "property": "magnetic ground state among collinear orders", "method": {"name": "r²SCAN", "program": "dft", "known_error": "On metals of V to Ni other than oxides and halides in our tests, it told rightly whether a magnet has a net moment or is an antiferromagnet in 82 of 96, made strong magnets' net moments 14% too large on average, and gave moments to 13 of 22 that have no magnetic order. Its competing phases and elements may have used any of our builds. Put on one zero, their energies agreed within 0.13 meV per atom in nine of ten, but about one magnetic run in fifty ended in another state."}, "notes": ["The moments are spins alone, and a site's is that within a sphere whose radius is about 0.4 of its atom's shortest bond.", "A label such as Ti1 counts that element's sites, in the structure's order.", "The polarisation is averaged over about 0.1 eV.", "Moments that are too large can reverse the polarisation's sign, as they do in iron.", "r²SCAN puts the magnetic metals Cr, Fe and Co too low in energy beside many of their compounds, so one that has been made can seem unstable, most of all where that element is among its competing phases.", "In our tests r²SCAN made most magnetic metals' net moments too large, a few by over half. A weak moment can be several times too large, and even a large one may not be real."], "caution": "Some of these results are doubtful; see the notes after them.", "structure": {"cell": {"a": 2.977, "c": 12.962}, "sites": [["Ti", "2g", 0, 0, 0.1134], ["Ti", "2g", 0, 0, 0.3703], ["Fe", "1c", 0.5, 0.5, 0], ["Rh", "1d", 0.5, 0.5, 0.5], ["Rh", "2h", 0.5, 0.5, 0.2415]], "relaxed_in": "r²SCAN", "starting_structure": "a calculated one from the Alexandria database"}, "values": {"magnetic_order": "ferrimagnetic", "kind_of_order_is_decided_in_this_method": true, "net_moment_μB_per_formula_unit": 0.12, "magnetisation_T": 0.012, "site_moments_μB": {"Ti1": -0.45, "Ti2": -0.07, "Fe": 1.67, "Rh1": -0.15, "Rh2": 0.05}, "spin_polarisation_at_fermi_level_percent": 8, "list_of_orders": [{"order": "parallel spins on Fe", "energy_meV_per_magnetic_atom": 0}, {"order": "spins opposed in none of the Fe–Fe pairs at 2.98 Å, none at 4.21 Å and all at 12.96 Å", "energy_meV_per_magnetic_atom": 4.3}, {"order": "spins opposed in 1/4 of the Fe–Fe pairs at 2.98 Å, half at 4.21 Å and none at 12.96 Å", "energy_meV_per_magnetic_atom": 73}, {"order": "spins opposed in half of the Fe–Fe pairs at 2.98 Å, all at 4.21 Å and none at 12.96 Å (1.3 μB on Fe)", "energy_meV_per_magnetic_atom": 100}, {"order": "spins opposed in all of the Fe–Fe pairs at 2.98 Å, none at 4.21 Å and none at 12.96 Å (1.1 μB on Fe)", "energy_meV_per_magnetic_atom": 146}]}, "ground_state": {"method": "r²SCAN", "program": "dft", "energy_above_hull_meV_per_atom": 19}, "notes_on_the_results": {"notes": ["By their coarse meshes of k-points, the list's energies can be several meV off.", "The sites' moments are largely cancelled by an opposed spin that is spread over the other atoms and between them.", "This is the lowest state found from 14 collinear starts. The list's distances and energies, per Fe, are from rougher runs with fewer k-points, on the structure relaxed from parallel spins. With the two compared states relaxed and with the full k-points, the best other state whose large spins aren't parallel lies 6.5 meV per Fe higher. The list leaves out further states, from +103 up."]}}